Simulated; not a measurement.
{"formula": "Ba4Bi3O11", "space_group": "Amm2", "property": "optical response and colour of a metal", "method": {"name": "r²SCAN", "program": "dft", "known_error": "In our tests on 21 metals, its reflectance near 633 nm missed the measured one by 4 percentage points in the median, but by 19 to 28 in copper, TiN and AuAl₂, and in an earlier test by 38 in VN."}, "notes": ["The spectrum is that of independent particles, without local fields or spin–orbit coupling. The free electrons' damping isn't calculated, but taken as 0.1 eV. The transitions between bands are smeared by 0.1 eV, and their lifetimes, which would smooth peaks and dips, are left out.", "A reflectance is a flat surface's at normal incidence, and the colour is that of its mirror reflection in daylight. They and ε are means over polarisations. The film is free-standing and has that mean ε, and the sunlight is AM1.5G. The sphere is far smaller than the wavelength, and a value for a range is a mean over photon energy. The dip is the lowest clear local minimum from 390 to 750 nm, and its place is only rough.", "The lowest plasmon is taken as the first energy at which ε₁ rises through zero with an ε₂ under 2, or under 5 if that zero is sharp. The strongest peak of energy loss can lie far higher."], "caution": "The crystal's structure or ground state is in some doubt; see the notes after the results.", "structure": {"cell": {"a": 8.811, "b": 8.652, "c": 8.662}, "sites": [["Ba", "8f", 0.2441, 0.2302, 0], ["Bi", "2a", 0, 0, 0.2472], ["Bi", "2a", 0, 0, 0.7379], ["Bi", "2b", 0.5, 0, 0.733], ["O", "2a", 0, 0, 0.4919], ["O", "2a", 0, 0, 0.9896], ["O", "2b", 0.5, 0, 0.9631], ["O", "4c", 0.2299, 0, 0.2367], ["O", "4c", 0.2508, 0, 0.7401], ["O", "4d", 0, 0.2494, 0.7357], ["O", "4e", 0.5, 0.1979, 0.6152]], "relaxed_in": "r²SCAN", "starting_structure": "a calculated one from the Materials Project"}, "values": {"unscreened_plasma_energy_of_free_electrons_eV": 1.31, "least_unscreened_plasma_energy_over_polarisations_eV": 0.3, "polarisation_of_plasmon_and_onset": "along c", "lowest_plasmon_eV": 0.68, "interband_onset_eV": 1.43, "width_of_clear_window_above_plasmon_eV": 0.75, "reflectance_percent": {"450 nm": 12, "550 nm": 16, "633 nm": 16, "650 nm": 16}, "permittivity_at_633_nm": {"ε1": 4.2, "ε2": 2.4}, "dip_in_reflectance": {"wavelength_nm": 450, "reflectance_percent": 12}, "interband_ε2": {"0.5 eV": 0.0, "0.75 eV": 0.0, "1 eV": 0.0, "1.25 eV": 1.6, "1.5 eV": 4.0, "2 eV": 2.4, "3 eV": 1.4, "5 eV": 1.0}, "colour_CIELAB": {"L*": 46, "a*": -1, "b*": 7, "C*": 7}, "sunlight_absorbed_by_an_opaque_piece_percent": 82, "daylight_through_a_10_nm_film_percent": 75, "width_of_hyperbolic_range_eV": 0.32, "absorption_of_a_small_sphere_in_water_um2_per_um3": {"400 to 700 nm": 8.9, "700 to 1350 nm": 3.8}, "mean_interband_ε2_from_800_to_2500_nm": 1.0}, "ground_state": {"method": "r²SCAN", "program": "dft", "energy_above_hull_meV_per_atom": 78, "magnetic_order": "none"}, "notes_on_the_results": {"notes": ["The free electrons' plasma energy is 1.31 eV (0.3 along a, 1.6 along b and 1.6 along c). The plasmon is given for light polarised along c, where the crystal conducts best. With the transitions between bands, the lowest plasmon lies at 0.68 eV, where that polarisation's ε₁ rises through zero and ε₂, with the free electrons' part, is 0.82. By axis, the lowest plasmons are: none under 8 eV along a, 0.66 eV along b and 0.68 eV along c.", "Up to 8 eV, the mean ε₂ of the transitions between bands has local peaks of 4.0 at 1.5 eV, 2.8 at 3.9 eV and 3.8 at 6.3 eV. For light polarised along c, the ε₂ of the transitions between bands first reaches 1 at 1.43 eV. It stays under 1 from the plasmon up to 1.43 eV, which is a clear window of 0.75 eV.", "At 633 nm, depending on the polarisation, it reflects 9% along a, 19% along b and 18% along c, a contrast of 10 points.", "Between 0.5 and 5 eV, a small sphere of it in water absorbs with its most prominent peak at 0.53 eV, where its cross-section for each volume is 22 μm² per μm³ and ε is −3.5 + 1.7i for the polarisation that absorbs most. The sphere's plasmon needs ε₁ near −3.5 and a small ε₂.", "From 0.3 eV, the lowest energy that is looked at, to 0.62 eV the crystal is hyperbolic: ε₁ is negative for one polarisation and positive for another, and in both larger in size than ε₂. The loss matters least at 0.39 eV, where ε is 6.1 + 0.14i along a, −10 + 3.9i along b and −11 + 4.1i along c. Its upper end is set by the negative ε₁, and just beyond it ε is −0.86 + 1.0i along c.", "The remaining notes are on the crystal's structure and ground state.", "By the formula's charges, its Bi has a partly filled s shell, so in the real crystal those ions may split into two valences and open a gap. In our tests BaBiO₃, SrBiO₃ and BiO₂ were metals with one Bi site, but had gaps in lower forms with two."]}, "run_times": {"this_property": ["r²SCAN single point with independent-particle optics (18 atoms, 192 k-points, 116 empty bands): 49 min on 16 vCPUs (AMD EPYC)."]}}